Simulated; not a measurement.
{"formula": "TlS", "space_group": "I4/mcm", "property": "a U for most anions' p and metals' d shells, and the gap", "method": {"name": "ACBN0, starting from the crystal as relaxed in r²SCAN+rVV10", "program": "Octopus 16.4; Quantum ESPRESSO 7.5", "run_in": "PBEsol+U by ACBN0", "as_run": ["Octopus calculated a U, less its J, for each shell below, from its own orbitals and occupations by ACBN0, self-consistently in PBEsol, without spin or spin–orbit coupling and with no atom moved."], "by_quantity": ["band gap: PBEsol with ACBN0's U's"], "in_general": "ACBN0 gives most anions' p shells and most metals' filled or filling d shells a U, from their Hartree–Fock energy, self-consistently in PBEsol without spin–orbit coupling. Its orbitals aren't orthogonalised, which can change gaps by 1 eV. A magnet starts from its ground state's order, and its orbitals' states aren't searched. On 67 crystals, four magnetic, our tests missed measured gaps by 0.5 eV on average, and by up to 2.4. Octopus calculates the U's and the bands, and Quantum ESPRESSO checks the gap with the same U's. Our own scripts read the gaps from them."}, "notes": ["Octopus calculated a U, less its J, for each shell below, from its own orbitals and occupations by ACBN0, self-consistently in PBEsol, without spin or spin–orbit coupling and with no atom moved.", "The band edges were sought on the k-mesh, and at the ground state's own edges and nearest valleys."], "structure": {"cell": {"a": 7.761, "c": 6.855}, "sites": [["Tl", "4a", 0, 0, 0.25], ["Tl", "4b", 0, 0.5, 0.25], ["S", "8h", 0.1745, 0.6745, 0]], "relaxed_in": "r²SCAN+rVV10", "starting_structure": "a measured one from the Crystallography Open Database"}, "values": {"band_gap_by_ACBN0_in_eV": 0.66, "mean_U_of_the_most_electronegative_anion's_p_shell_by_ACBN0_in_eV": 3.9}, "notes_on_the_results": {"notes": ["Hubbard U: Tl1 5d 13.89, Tl2 5d 13.42 and S 3p 3.88 eV. No other shell gets one. A state counts towards a U by its share on that shell, so the U is smaller, often by half, where the shell's band mixes with another.", "Band gap: those U's give 0.66 eV (Quantum ESPRESSO, which checks it, gives 0.66 eV). It is indirect, and the least direct one is 1.43 eV. In plain PBEsol, on the same structure, the gap is 0.33 eV."]}, "run_times": {"this_calculation": ["Octopus, PBEsol ACBN0 self-consistent DFT+U ground state with a second run without U (8 atoms, 4×4×4 k-mesh, 38×38×38 real-space grid): 16 min on 16 vCPUs (AMD EPYC)."]}}